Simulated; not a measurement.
{"series": "A molecule breaks one of a surface atom's bonds (the proton's relay: none; the surface: Si(100)-(2×1), with one H on each dimer atom; the site: 1; the bond: to *Si (a back bond); the atom's end groups: (OH)₃; the atom's bonds to the solid: 1; the earlier steps: 2 × H₂O)", "what_changes": "the etchant", "about": "These values are gathered from the members' own records, and the series may have further members that aren't given here. A pair of members is compared in the methods that have both. The methods disagree on it if two put it in opposite orders, each by more than any stated margin, and it's otherwise too close to tell if one is within that margin. Signs are counted likewise. A percentage is null where the mean size is within the margin. Agreement between methods doesn't show that they're right.", "quantities": [{"quantity": "the barrier from the lowest earlier minimum on the surface to the saddle, in eV", "methods_and_checks": ["Plane-wave PAW DFT on slabs in the DFT code, with no zero-point terms. A learned potential proposed the structures, r²SCAN+rVV10 converged them, and any other method is a single point on those. Where 17 saddles from the same search were set against experiments, mostly for small molecules on silicon and metals, r²SCAN+rVV10's energy from the gas was off by 0.38 eV on average (70% of their mean size), and too low in 16. Against seven measured activation energies of eliminations from silanes, halodisilanes and germanes in the gas, r²SCAN+rVV10 with zero-point terms was off by 0.18 eV on average (8%), and missed our mark on the changes between like reactions (0.28 eV off, or about 100% of their mean size). On those molecules ωB97M-V (7%) and CCSD(T) (5%) met our marks. The highest step of one atom's removal didn't predict the measured activation energies of eight whole etches of Si and SiO₂, and missed our mark. Three of those, all by halogens or their atoms, had a stage for which no path to a stable product was found, and the other five were off by 0.8 eV on average (about 80%). RPBE has no dispersion term, so can put a state that dispersion binds, as it does a large adsorbed molecule, far too high. The methods' agreement is therefore also counted without it. A value “on a cluster” is a hybrid's on the slab, corrected to the named method on a cluster that is cut from it, and so isn't independent of that hybrid's."], "members": [{"member": "HF", "note": "Its own record lists a doubt. Earlier steps left its group in a pit, and the value includes the relief of any strain there. A proton is held on the way by the surface's own O, so the surface helps this path as a base or a relay would. ", "r²SCAN+rVV10": 1.15, "CCSD(T) on a cluster": 1.3, "HSE06-D3(BJ)": 1.23, "rev-vdW-DF2": 1.14, "RPBE": 1.31, "ωB97M-V": 1.22}, {"member": "H₂O", "note": "Its own record lists a doubt. Earlier steps left its group in a pit, and the value includes the relief of any strain there.", "r²SCAN+rVV10": 1.38, "CCSD(T) on a cluster": 1.59, "HSE06-D3(BJ)": 1.39, "rev-vdW-DF2": 1.39, "RPBE": 1.43, "ωB97M-V": 1.51}, {"member": "H₂O₂", "note": "Its own record lists a doubt. Earlier steps left its group in a pit, and the value includes the relief of any strain there.", "r²SCAN+rVV10": 0.78, "CCSD(T) on a cluster": 1.1, "HSE06-D3(BJ)": 1.06, "rev-vdW-DF2": 0.74, "RPBE": 1.03, "ωB97M-V": 1.17}], "agreement": {"margin": 0.03, "all methods but CCSD(T) on a cluster and RPBE": {"on_each_member's_sign": {"agree": 3, "disagree": 0}, "on_each_pair's_order": {"agree": 3, "disagree": 0}}, "all methods": {"on_each_member's_sign": {"agree": 3, "disagree": 0}, "on_each_pair's_order": {"agree": 3, "disagree": 0}}, "HSE06-D3(BJ) against r²SCAN+rVV10": {"on_each_member's_sign": {"agree": 3, "disagree": 0}, "on_each_pair's_order": {"agree": 3, "disagree": 0}, "mean_difference": 0.123, "mean_absolute_difference_as_percent_of_the_mean_size": 11.2, "mean_absolute_difference_in_changes_between_members_as_percent_of_their_mean_size": 45.0}, "rev-vdW-DF2 against r²SCAN+rVV10": {"on_each_member's_sign": {"agree": 3, "disagree": 0}, "on_each_pair's_order": {"agree": 3, "disagree": 0}, "mean_difference": -0.0133, "mean_absolute_difference_as_percent_of_the_mean_size": 1.8, "mean_absolute_difference_in_changes_between_members_as_percent_of_their_mean_size": 8.3}, "ωB97M-V against r²SCAN+rVV10": {"on_each_member's_sign": {"agree": 3, "disagree": 0}, "on_each_pair's_order": {"agree": 3, "disagree": 0}, "mean_difference": 0.197, "mean_absolute_difference_as_percent_of_the_mean_size": 17.8, "mean_absolute_difference_in_changes_between_members_as_percent_of_their_mean_size": 53.3}, "CCSD(T) on a cluster against r²SCAN+rVV10": {"on_each_member's_sign": {"agree": 3, "disagree": 0}, "on_each_pair's_order": {"agree": 3, "disagree": 0}, "mean_difference": 0.227, "mean_absolute_difference_as_percent_of_the_mean_size": 20.5, "mean_absolute_difference_in_changes_between_members_as_percent_of_their_mean_size": 28.3}, "RPBE against r²SCAN+rVV10": {"on_each_member's_sign": {"agree": 3, "disagree": 0}, "on_each_pair's_order": {"agree": 3, "disagree": 0}, "mean_difference": 0.153, "mean_absolute_difference_as_percent_of_the_mean_size": 13.9, "mean_absolute_difference_in_changes_between_members_as_percent_of_their_mean_size": 33.3}}}, {"quantity": "the largest rise on the whole way from the reactants to the products, any desorption included, in eV", "methods_and_checks": ["Plane-wave PAW DFT on slabs in the DFT code, with no zero-point terms. A learned potential proposed the structures, r²SCAN+rVV10 converged them, and any other method is a single point on those. Where 17 saddles from the same search were set against experiments, mostly for small molecules on silicon and metals, r²SCAN+rVV10's energy from the gas was off by 0.38 eV on average (70% of their mean size), and too low in 16. Against seven measured activation energies of eliminations from silanes, halodisilanes and germanes in the gas, r²SCAN+rVV10 with zero-point terms was off by 0.18 eV on average (8%), and missed our mark on the changes between like reactions (0.28 eV off, or about 100% of their mean size). On those molecules ωB97M-V (7%) and CCSD(T) (5%) met our marks. The highest step of one atom's removal didn't predict the measured activation energies of eight whole etches of Si and SiO₂, and missed our mark. Three of those, all by halogens or their atoms, had a stage for which no path to a stable product was found, and the other five were off by 0.8 eV on average (about 80%). RPBE has no dispersion term, so can put a state that dispersion binds, as it does a large adsorbed molecule, far too high. The methods' agreement is therefore also counted without it. A value “on a cluster” is a hybrid's on the slab, corrected to the named method on a cluster that is cut from it, and so isn't independent of that hybrid's."], "members": [{"member": "HF", "note": "Its own record lists a doubt. Earlier steps left its group in a pit, and the value includes the relief of any strain there. A proton is held on the way by the surface's own O, so the surface helps this path as a base or a relay would. ", "r²SCAN+rVV10": 1.15, "CCSD(T) on a cluster": 1.3, "HSE06-D3(BJ)": 1.23, "rev-vdW-DF2": 1.14, "RPBE": 1.31, "ωB97M-V": 1.22}, {"member": "H₂O", "note": "Its own record lists a doubt. Earlier steps left its group in a pit, and the value includes the relief of any strain there.", "r²SCAN+rVV10": 1.38, "CCSD(T) on a cluster": 1.59, "HSE06-D3(BJ)": 1.39, "rev-vdW-DF2": 1.39, "RPBE": 1.43, "ωB97M-V": 1.51}, {"member": "H₂O₂", "note": "Its own record lists a doubt. Earlier steps left its group in a pit, and the value includes the relief of any strain there.", "r²SCAN+rVV10": 0.78, "CCSD(T) on a cluster": 1.1, "HSE06-D3(BJ)": 1.06, "rev-vdW-DF2": 0.74, "RPBE": 1.03, "ωB97M-V": 1.17}], "agreement": {"margin": 0.03, "all methods but CCSD(T) on a cluster and RPBE": {"on_each_member's_sign": {"agree": 3, "disagree": 0}, "on_each_pair's_order": {"agree": 3, "disagree": 0}}, "all methods": {"on_each_member's_sign": {"agree": 3, "disagree": 0}, "on_each_pair's_order": {"agree": 3, "disagree": 0}}, "HSE06-D3(BJ) against r²SCAN+rVV10": {"on_each_member's_sign": {"agree": 3, "disagree": 0}, "on_each_pair's_order": {"agree": 3, "disagree": 0}, "mean_difference": 0.123, "mean_absolute_difference_as_percent_of_the_mean_size": 11.2, "mean_absolute_difference_in_changes_between_members_as_percent_of_their_mean_size": 45.0}, "rev-vdW-DF2 against r²SCAN+rVV10": {"on_each_member's_sign": {"agree": 3, "disagree": 0}, "on_each_pair's_order": {"agree": 3, "disagree": 0}, "mean_difference": -0.0133, "mean_absolute_difference_as_percent_of_the_mean_size": 1.8, "mean_absolute_difference_in_changes_between_members_as_percent_of_their_mean_size": 8.3}, "ωB97M-V against r²SCAN+rVV10": {"on_each_member's_sign": {"agree": 3, "disagree": 0}, "on_each_pair's_order": {"agree": 3, "disagree": 0}, "mean_difference": 0.197, "mean_absolute_difference_as_percent_of_the_mean_size": 17.8, "mean_absolute_difference_in_changes_between_members_as_percent_of_their_mean_size": 53.3}, "CCSD(T) on a cluster against r²SCAN+rVV10": {"on_each_member's_sign": {"agree": 3, "disagree": 0}, "on_each_pair's_order": {"agree": 3, "disagree": 0}, "mean_difference": 0.227, "mean_absolute_difference_as_percent_of_the_mean_size": 20.5, "mean_absolute_difference_in_changes_between_members_as_percent_of_their_mean_size": 28.3}, "RPBE against r²SCAN+rVV10": {"on_each_member's_sign": {"agree": 3, "disagree": 0}, "on_each_pair's_order": {"agree": 3, "disagree": 0}, "mean_difference": 0.153, "mean_absolute_difference_as_percent_of_the_mean_size": 13.9, "mean_absolute_difference_in_changes_between_members_as_percent_of_their_mean_size": 33.3}}}, {"quantity": "the saddle's energy from the gas, in eV", "methods_and_checks": ["Plane-wave PAW DFT on slabs in the DFT code, with no zero-point terms. A learned potential proposed the structures, r²SCAN+rVV10 converged them, and any other method is a single point on those. Where 17 saddles from the same search were set against experiments, mostly for small molecules on silicon and metals, r²SCAN+rVV10's energy from the gas was off by 0.38 eV on average (70% of their mean size), and too low in 16. Against seven measured activation energies of eliminations from silanes, halodisilanes and germanes in the gas, r²SCAN+rVV10 with zero-point terms was off by 0.18 eV on average (8%), and missed our mark on the changes between like reactions (0.28 eV off, or about 100% of their mean size). On those molecules ωB97M-V (7%) and CCSD(T) (5%) met our marks. The highest step of one atom's removal didn't predict the measured activation energies of eight whole etches of Si and SiO₂, and missed our mark. Three of those, all by halogens or their atoms, had a stage for which no path to a stable product was found, and the other five were off by 0.8 eV on average (about 80%). RPBE has no dispersion term, so can put a state that dispersion binds, as it does a large adsorbed molecule, far too high. The methods' agreement is therefore also counted without it. A value “on a cluster” is a hybrid's on the slab, corrected to the named method on a cluster that is cut from it, and so isn't independent of that hybrid's."], "members": [{"member": "HF", "note": "Its own record lists a doubt. Earlier steps left its group in a pit, and the value includes the relief of any strain there. A proton is held on the way by the surface's own O, so the surface helps this path as a base or a relay would. ", "r²SCAN+rVV10": 0.68, "CCSD(T) on a cluster": 0.91, "HSE06-D3(BJ)": 0.8, "rev-vdW-DF2": 0.7, "RPBE": 1.06, "ωB97M-V": 0.8}, {"member": "H₂O", "note": "Its own record lists a doubt. Earlier steps left its group in a pit, and the value includes the relief of any strain there.", "r²SCAN+rVV10": 0.91, "CCSD(T) on a cluster": 1.17, "HSE06-D3(BJ)": 0.96, "rev-vdW-DF2": 0.98, "RPBE": 1.27, "ωB97M-V": 1.07}, {"member": "H₂O₂", "note": "Its own record lists a doubt. Earlier steps left its group in a pit, and the value includes the relief of any strain there.", "r²SCAN+rVV10": 0.27, "CCSD(T) on a cluster": 0.64, "HSE06-D3(BJ)": 0.62, "rev-vdW-DF2": 0.27, "RPBE": 0.91, "ωB97M-V": 0.71}], "agreement": {"margin": 0.03, "all methods but CCSD(T) on a cluster and RPBE": {"on_each_member's_sign": {"agree": 3, "disagree": 0}, "on_each_pair's_order": {"agree": 3, "disagree": 0}}, "all methods": {"on_each_member's_sign": {"agree": 3, "disagree": 0}, "on_each_pair's_order": {"agree": 3, "disagree": 0}}, "HSE06-D3(BJ) against r²SCAN+rVV10": {"on_each_member's_sign": {"agree": 3, "disagree": 0}, "on_each_pair's_order": {"agree": 3, "disagree": 0}, "mean_difference": 0.173, "mean_absolute_difference_as_percent_of_the_mean_size": 28.0, "mean_absolute_difference_in_changes_between_members_as_percent_of_their_mean_size": 46.9}, "rev-vdW-DF2 against r²SCAN+rVV10": {"on_each_member's_sign": {"agree": 3, "disagree": 0}, "on_each_pair's_order": {"agree": 3, "disagree": 0}, "mean_difference": 0.03, "mean_absolute_difference_as_percent_of_the_mean_size": 4.8, "mean_absolute_difference_in_changes_between_members_as_percent_of_their_mean_size": 10.9}, "ωB97M-V against r²SCAN+rVV10": {"on_each_member's_sign": {"agree": 3, "disagree": 0}, "on_each_pair's_order": {"agree": 3, "disagree": 0}, "mean_difference": 0.24, "mean_absolute_difference_as_percent_of_the_mean_size": 38.7, "mean_absolute_difference_in_changes_between_members_as_percent_of_their_mean_size": 50.0}, "CCSD(T) on a cluster against r²SCAN+rVV10": {"on_each_member's_sign": {"agree": 3, "disagree": 0}, "on_each_pair's_order": {"agree": 3, "disagree": 0}, "mean_difference": 0.287, "mean_absolute_difference_as_percent_of_the_mean_size": 46.2, "mean_absolute_difference_in_changes_between_members_as_percent_of_their_mean_size": 21.9}, "RPBE against r²SCAN+rVV10": {"on_each_member's_sign": {"agree": 3, "disagree": 0}, "on_each_pair's_order": {"agree": 3, "disagree": 0}, "mean_difference": 0.46, "mean_absolute_difference_as_percent_of_the_mean_size": 74.2, "mean_absolute_difference_in_changes_between_members_as_percent_of_their_mean_size": 43.8}}}, {"quantity": "the adsorption energy, in eV", "methods_and_checks": ["Plane-wave PAW DFT on slabs in the DFT code, with no zero-point terms. A learned potential proposed the structures, r²SCAN+rVV10 converged them, and any other method is a single point on those. Where 17 saddles from the same search were set against experiments, mostly for small molecules on silicon and metals, r²SCAN+rVV10's energy from the gas was off by 0.38 eV on average (70% of their mean size), and too low in 16. Against seven measured activation energies of eliminations from silanes, halodisilanes and germanes in the gas, r²SCAN+rVV10 with zero-point terms was off by 0.18 eV on average (8%), and missed our mark on the changes between like reactions (0.28 eV off, or about 100% of their mean size). On those molecules ωB97M-V (7%) and CCSD(T) (5%) met our marks. The highest step of one atom's removal didn't predict the measured activation energies of eight whole etches of Si and SiO₂, and missed our mark. Three of those, all by halogens or their atoms, had a stage for which no path to a stable product was found, and the other five were off by 0.8 eV on average (about 80%). RPBE has no dispersion term, so can put a state that dispersion binds, as it does a large adsorbed molecule, far too high. The methods' agreement is therefore also counted without it. A value “on a cluster” is a hybrid's on the slab, corrected to the named method on a cluster that is cut from it, and so isn't independent of that hybrid's."], "members": [{"member": "HF", "note": "Its own record lists a doubt. Earlier steps left its group in a pit, and the value includes the relief of any strain there.", "r²SCAN+rVV10": -0.47, "CCSD(T) on a cluster": -0.4, "HSE06-D3(BJ)": -0.43, "rev-vdW-DF2": -0.43, "RPBE": -0.24, "ωB97M-V": -0.41}, {"member": "H₂O", "note": "Its own record lists a doubt. Earlier steps left its group in a pit, and the value includes the relief of any strain there.", "r²SCAN+rVV10": -0.47, "CCSD(T) on a cluster": -0.42, "HSE06-D3(BJ)": -0.42, "rev-vdW-DF2": -0.42, "RPBE": -0.16, "ωB97M-V": -0.43}, {"member": "H₂O₂", "note": "Its own record lists a doubt. Earlier steps left its group in a pit, and the value includes the relief of any strain there.", "r²SCAN+rVV10": -0.52, "CCSD(T) on a cluster": -0.46, "HSE06-D3(BJ)": -0.44, "rev-vdW-DF2": -0.47, "RPBE": -0.12, "ωB97M-V": -0.46}], "agreement": {"margin": 0.03, "all methods but CCSD(T) on a cluster and RPBE": {"on_each_member's_sign": {"agree": 3, "disagree": 0}, "on_each_pair's_order": {"agree": 0, "disagree": 0, "too_close_to_tell": 3}}, "all methods": {"on_each_member's_sign": {"agree": 3, "disagree": 0}, "on_each_pair's_order": {"agree": 0, "disagree": 2, "too_close_to_tell": 1}}, "HSE06-D3(BJ) against r²SCAN+rVV10": {"on_each_member's_sign": {"agree": 3, "disagree": 0}, "on_each_pair's_order": {"agree": 0, "disagree": 0, "too_close_to_tell": 3}, "mean_difference": 0.0567, "mean_absolute_difference_as_percent_of_the_mean_size": 11.6, "mean_absolute_difference_in_changes_between_members_as_percent_of_their_mean_size": 80.0}, "rev-vdW-DF2 against r²SCAN+rVV10": {"on_each_member's_sign": {"agree": 3, "disagree": 0}, "on_each_pair's_order": {"agree": 2, "disagree": 0, "too_close_to_tell": 1}, "mean_difference": 0.0467, "mean_absolute_difference_as_percent_of_the_mean_size": 9.6, "mean_absolute_difference_in_changes_between_members_as_percent_of_their_mean_size": 20.0}, "ωB97M-V against r²SCAN+rVV10": {"on_each_member's_sign": {"agree": 3, "disagree": 0}, "on_each_pair's_order": {"agree": 1, "disagree": 0, "too_close_to_tell": 2}, "mean_difference": 0.0533, "mean_absolute_difference_as_percent_of_the_mean_size": 11.0, "mean_absolute_difference_in_changes_between_members_as_percent_of_their_mean_size": 40.0}, "CCSD(T) on a cluster against r²SCAN+rVV10": {"on_each_member's_sign": {"agree": 3, "disagree": 0}, "on_each_pair's_order": {"agree": 2, "disagree": 0, "too_close_to_tell": 1}, "mean_difference": 0.06, "mean_absolute_difference_as_percent_of_the_mean_size": 12.3, "mean_absolute_difference_in_changes_between_members_as_percent_of_their_mean_size": 40.0}, "RPBE against r²SCAN+rVV10": {"on_each_member's_sign": {"agree": 3, "disagree": 0}, "on_each_pair's_order": {"agree": 0, "disagree": 2, "too_close_to_tell": 1}, "mean_difference": 0.313, "mean_absolute_difference_as_percent_of_the_mean_size": 64.4, "mean_absolute_difference_in_changes_between_members_as_percent_of_their_mean_size": 340.0}}}, {"quantity": "the reaction energy, in eV", "methods_and_checks": ["Plane-wave PAW DFT on slabs in the DFT code, with no zero-point terms. A learned potential proposed the structures, r²SCAN+rVV10 converged them, and any other method is a single point on those. Where 17 saddles from the same search were set against experiments, mostly for small molecules on silicon and metals, r²SCAN+rVV10's energy from the gas was off by 0.38 eV on average (70% of their mean size), and too low in 16. Against seven measured activation energies of eliminations from silanes, halodisilanes and germanes in the gas, r²SCAN+rVV10 with zero-point terms was off by 0.18 eV on average (8%), and missed our mark on the changes between like reactions (0.28 eV off, or about 100% of their mean size). On those molecules ωB97M-V (7%) and CCSD(T) (5%) met our marks. The highest step of one atom's removal didn't predict the measured activation energies of eight whole etches of Si and SiO₂, and missed our mark. Three of those, all by halogens or their atoms, had a stage for which no path to a stable product was found, and the other five were off by 0.8 eV on average (about 80%). RPBE has no dispersion term, so can put a state that dispersion binds, as it does a large adsorbed molecule, far too high. The methods' agreement is therefore also counted without it. A value “on a cluster” is a hybrid's on the slab, corrected to the named method on a cluster that is cut from it, and so isn't independent of that hybrid's."], "members": [{"member": "HF", "note": "Its own record lists a doubt. Earlier steps left its group in a pit, and the value includes the relief of any strain there.", "r²SCAN+rVV10": -1.55, "CCSD(T) on a cluster": -1.53, "HSE06-D3(BJ)": -1.3, "rev-vdW-DF2": -1.41, "RPBE": -2.07, "ωB97M-V": -1.52}, {"member": "H₂O", "note": "Its own record lists a doubt. Earlier steps left its group in a pit, and the value includes the relief of any strain there.", "r²SCAN+rVV10": -1.1, "CCSD(T) on a cluster": -1.1, "HSE06-D3(BJ)": -0.88, "rev-vdW-DF2": -0.99, "RPBE": -1.63, "ωB97M-V": -1.09}, {"member": "H₂O₂", "note": "Its own record lists a doubt. Earlier steps left its group in a pit, and the value includes the relief of any strain there.", "r²SCAN+rVV10": -5.16, "CCSD(T) on a cluster": -5.21, "HSE06-D3(BJ)": -4.89, "rev-vdW-DF2": -4.84, "RPBE": -5.26, "ωB97M-V": -5.17}], "agreement": {"margin": 0.03, "all methods but CCSD(T) on a cluster and RPBE": {"on_each_member's_sign": {"agree": 3, "disagree": 0}, "on_each_pair's_order": {"agree": 3, "disagree": 0}}, "all methods": {"on_each_member's_sign": {"agree": 3, "disagree": 0}, "on_each_pair's_order": {"agree": 3, "disagree": 0}}, "HSE06-D3(BJ) against r²SCAN+rVV10": {"on_each_member's_sign": {"agree": 3, "disagree": 0}, "on_each_pair's_order": {"agree": 3, "disagree": 0}, "mean_difference": 0.247, "mean_absolute_difference_as_percent_of_the_mean_size": 9.5, "mean_absolute_difference_in_changes_between_members_as_percent_of_their_mean_size": 1.2}, "rev-vdW-DF2 against r²SCAN+rVV10": {"on_each_member's_sign": {"agree": 3, "disagree": 0}, "on_each_pair's_order": {"agree": 3, "disagree": 0}, "mean_difference": 0.19, "mean_absolute_difference_as_percent_of_the_mean_size": 7.3, "mean_absolute_difference_in_changes_between_members_as_percent_of_their_mean_size": 5.2}, "ωB97M-V against r²SCAN+rVV10": {"on_each_member's_sign": {"agree": 3, "disagree": 0}, "on_each_pair's_order": {"agree": 3, "disagree": 0}, "mean_difference": 0.01, "mean_absolute_difference_as_percent_of_the_mean_size": 0.6, "mean_absolute_difference_in_changes_between_members_as_percent_of_their_mean_size": 1.0}, "CCSD(T) on a cluster against r²SCAN+rVV10": {"on_each_member's_sign": {"agree": 3, "disagree": 0}, "on_each_pair's_order": {"agree": 3, "disagree": 0}, "mean_difference": -0.01, "mean_absolute_difference_as_percent_of_the_mean_size": 0.9, "mean_absolute_difference_in_changes_between_members_as_percent_of_their_mean_size": 1.7}, "RPBE against r²SCAN+rVV10": {"on_each_member's_sign": {"agree": 3, "disagree": 0}, "on_each_pair's_order": {"agree": 3, "disagree": 0}, "mean_difference": -0.383, "mean_absolute_difference_as_percent_of_the_mean_size": 14.7, "mean_absolute_difference_in_changes_between_members_as_percent_of_their_mean_size": 10.6}}}]}